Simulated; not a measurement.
{"formula": "DyNbO4", "space_group": "I4_1/a", "property": "point defect", "of": {"defect": "W on Nb's site"}, "method": {"name": "r²SCAN supercell at one k-point, searched from several starting structures in PBEsol, relaxed in VASP, given its energies by single points in our DFT code, corrected for its size, and set against HSE06's band edges", "program": "VASP 6.6.1 for the supercells' structures, with our DFT code for their energies, our DFT code for the band edges and the permittivity, our DFT code for the search for higher spins, and pydefect 0.10.1 for the correction", "known_error": "Twenty donors' levels were 0.15 eV from measured ones on average, but the seven deeper than 0.1 eV were 0.4 off and the worst 1.4; formation energies were 0.5 eV off for Schottky and Frenkel pairs, nearly all in halides, and a like calculation of neutral oxygen vacancies was 0.8 eV off. All those tests but the oxygen vacancies' had VASP's energies for the supercells, and not our DFT code's. For those energies the cells weren't relaxed again in our DFT code, which would usually change the energies only slightly. A capture's relaxation and emission peak are more sensitive to that."}, "notes": ["Charges from +1 to −1 were calculated, in a supercell of 60 atoms whose images lie 9.9 Å apart. There, at one mean-value k-point, away from Γ, VASP relaxed ten defect structures with PBEsol, and then, with r²SCAN, the best at each charge that the defect held. A relaxation stops, often at its first step in the second functional, once it is predicted to gain under 4 meV more in the first or 8 meV in the second, and that gain is counted. One that runs out of steps may have up to 50 meV left. The size correction (after Kumagai and Oba) uses a static permittivity of 14 to 21 by axis.", "Aligned by the mean electrostatic potential, HSE06's valence-band top lies 0.70 eV below r²SCAN's, and its conduction-band bottom 0.45 eV above r²SCAN's, whose gap is 4.31 eV with the supercell's settings. The 4f electrons of Dy are held in the core, so any band edge, level or trapping that they would bring is left out. Unless it is said below, a deep level stays put while those edges move, so its depth changes by that edge's shift.", "Where W has a partly filled d or f shell, its levels are less sure, since r²SCAN misplaces such a shell.", "Spin–orbit coupling is left out, though it is strong in the 5d shell of W, so any level or spin that involves that shell is less sure.", "The remaining notes are on the crystal's structure and ground state.", "Dy is calculated as trivalent, with its 4f electrons held in the core, so their moment and levels are left out. Its PAW file is pslibrary's, regenerated with an added f projector that was set by agreement with VASP.", "The gap in r²SCAN is usually too narrow, but the 4f levels that are left out, above all Pr's and Tb's, can really lie inside a wide gap, and make the real one narrower still."], "caution": "Some of these results are doubtful; see the notes after them.", "structure": {"origin_choice": 2, "cell": {"a": 5.191, "c": 10.965}, "sites": [["Dy", "4a", 0, 0.25, 0.125], ["Nb", "4b", 0, 0.25, 0.625], ["O", "16f", 0.1778, 0.0003, 0.2852]], "relaxed_in": "r²SCAN", "starting_structure": "a calculated one from the Materials Project"}, "values": {"host_band_gap_eV": 5.46, "stable_charges": [1, 0, -1], "transition_levels": [{"charges": "+1/0", "above_valence_band_eV": 4.18, "below_conduction_band_eV": 1.27}, {"charges": "0/-1", "above_valence_band_eV": 5.08, "below_conduction_band_eV": 0.38}], "formation_energy_with_fermi_level_at_valence_band_top_eV": {"+1": -3.68, "0": 0.51, "-1": 5.59}, "formation_energy_with_fermi_level_in_mid_gap_eV": -0.95, "growth_for_these_energies": {"favours_the_defect": "most", "chemical_potentials_from_elements_at_0_K_eV": {"W": 0.0, "Nb": -2.71}, "in_equilibrium_with": ["solid WO₂ from the Materials Project", "solid Dy₂WO₆ from the Materials Project"]}, "unpaired_electrons": {"+1": 0, "0": 1, "-1": 2}, "capture_of_a_carrier": {"charge_before": 0, "captures": "hole", "zero_phonon_line_eV": 4.18, "relaxation_energy_eV": null, "mean_phonon_energy_meV": null, "huang_rhys_factor": null, "classical_barrier_to_nonradiative_capture_eV": null, "emission_peak_if_radiative_eV": null, "emission_width_at_300_K_eV": null}}, "ground_state": {"method": "r²SCAN", "program": "our DFT code", "energy_above_hull_meV_per_atom": 0, "magnetic_order_without_4f_moments": "none"}, "notes_on_the_results": {"notes": ["The formation energies and levels are from single points in our DFT code with r²SCAN, at the same k-point, on the structures that VASP relaxed: the perfect cell's and the defect's at charges of +1, 0 and −1. The elements' energies are our DFT code's too, as the chemical potentials are. The structures, the spins, the orbitals that decide which states count and the relaxation that follows a capture are VASP's. So are r²SCAN's own gap and band edges above, and the energy by which the perfect crystal traps a carrier, which therefore compares only roughly with the energies here. Our DFT code holds the 4f electrons of Dy in the core too, with an f projector that was set by agreement with VASP.", "At a charge of +1, it has 4 O at 1.81 Å, where Nb had 4 O at 1.87 Å. At a charge of 0, with one unpaired electron and 81% of the atoms' spin on one W, it has 4 O at 1.86 to 1.89 Å, where Nb had 4 O at 1.87 Å. At a charge of −1, with two unpaired electrons and 83% of the atoms' spin on one W and one Nb, it has 4 O at 1.86 to 1.91 Å, where Nb had 4 O at 1.87 Å, and lies 0.3 Å off the site.", "Where a closed shell's last filled and first empty orbitals lay close in energy and were at least partly localised, our DFT code relaxed it in r²SCAN both without spin and as a triplet. For the charge of −1, where they lay 0.18 eV apart, the triplet was then relaxed in VASP too, and there it lies 0.42 eV lower than the closed shell, and so takes its place. No state with opposed spins and no net moment was sought.", "At a charge of 0 the defect can capture a hole from the valence-band top, which frees 4.18 eV. The energy that the atoms then give to phonons is too sensitive to the small forces that were left on the initial structure, so it isn't given, and nor is what follows from it. Any error in HSE06's gap passes into these energies. Transitions within W's own d or f shells weren't calculated. The hole is taken from its band's edge, though by this method it first traps itself in this crystal, by 0.39 eV, which would lower the zero-phonon line by as much.", "O₂ is taken as no richer than at 1000 K and 1 bar, and all else is at 0 K. With the Fermi level less than 3.68 eV above the valence-band top its energy is below zero, so it would form until it had pushed the Fermi level back.", "The level (0/−1) lies inside r²SCAN's own conduction band, and would leave the gap if it moved with that edge to HSE06's. By this method, the last electron at a charge of −1 is bound hardly more deeply, if at all, than one that traps itself in the perfect crystal, which gains 0.70 eV with its self-interaction avoided. So it may belong or pass to the host, and that charge may not be stable. Each charge's spin was chosen at a k-point that splits degenerate levels, and in PBEsol unless another came close there or a triplet was run as above, so a higher one may be the true one. Only the nearest neighbours are listed, so longer bonds may be left out. In such a compound of Nb, HSE06's gap may be too wide as well as too narrow, and the levels' depths err with it. The edges' error also passes into the formation energies of charged states, and of those with a shallow or localised carrier.", "Another form of this crystal is 3 meV per atom lower, so this one may be unstable to a distortion that this supercell can't hold."]}, "run_times": {"this_property": ["Our DFT code, r²SCAN single point (12 atoms, 75 k-points): 5 s on 4 vCPUs (Intel Xeon).", "Our DFT code, HSE06 single point with band energies (12 atoms, 32 k-points, bands at 3 k-points): 28 s on 16 vCPUs (AMD EPYC).", "Our DFT code, r²SCAN single point with band energies (12 atoms, 128 k-points, bands at 4 k-points): 5 s on 4 vCPUs (Intel Xeon).", "Our DFT code, r²SCAN DFPT Γ-point phonons, permittivity and Born charges with their ground state (12 atoms, 75 k-points): 5.8 min on 4 vCPUs (Intel Xeon 6975P-C).", "pydefect, finite-size charge corrections, 13 runs: 2 to 3 s each on 4 vCPUs (AMD EPYC), summing to 28 s.", "Our DFT code, r²SCAN relaxation of a supercell's atoms, to compare its spins, 2 runs (60 atoms, 1 k-point): 2.1 min (6 steps) and 8.3 min (spin-polarised, 8 steps) on 4 vCPUs (Intel Xeon).", "Our DFT code, r²SCAN single point, 4 runs (60 atoms, 1 k-point): from 9 s (spin-polarised, charged cell) to 16 s (charged cell) on 16 vCPUs (Intel Xeon), summing to 44 s.", "Its runs, timed or not, include those on the perfect crystal, and any on an element, but not those behind its hull of competing phases."]}}